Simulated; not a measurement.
{"material": "amorphous Dy₀.₆Er₀.₄O₁.₅ on 4H-SiC", "family": "amorphous insulators on GaN and silicon carbide", "design": {"channel": "4H-SiC", "host": "Dy", "guest": "Er", "share": 0.4, "nitrogen": 0}, "what": "one periodic stack of amorphous Dy₀.₆Er₀.₄O₁.₅ and 4H-SiC(0001), with two interfaces", "formula": "Dy23Er15C120H24O69Si120", "method": "Quenched from the melt with the learned potential PET-MAD, and partly relaxed in r²SCAN (our DFT code) with the channel's inner planes held. The barriers use this stack's line-up, HSE06 edges for the channel, and dielectric-dependent PBE0 edges for the vibrating glass. The channel is two mirrored halves, whose backs are capped with hydrogen and face each other across a gap.", "check_against_measurements": {"summary": "Barriers for holes were compared with 18 photoemission values from three groups, mostly of simple oxides on GaN. A change of insulator within one group's values was 0.63 eV off, against 1.03 eV for predicting no change, but among the metal oxides alone it was hardly better than predicting no change. Barriers for electrons failed the same check (1.6 eV off, no better than no change), and oxynitrides, the interface's own dipole and the other properties are unchecked.", "properties": {"barrier for holes": {"bar": "missed, with an error in a change of 0.63 eV, where 0.5 was allowed and predicting no change gives 1.03", "least_change_taken_as_resolved": "0.65 eV"}}, "failed": {"barrier for electrons": "an error in a change of 1.63 eV, against a bar of 0.50 and 1.60 for predicting no change"}}, "known_limit": "Against 12 measured cases on GaN and SiC, ten of this method's conduction edges were within about 0.8 eV, as often high as low. MgO's was about 3 eV too low, and that of an oxide of Al and Ti 1.5 eV too high. So a change in the barrier for electrons between insulators was no better than predicting none. Where our DFT code holds a lanthanide's 4f shell in the core, it uses pslibrary's PAW files with an added f projector. That projector was set by agreement with VASP, so a repeat in VASP isn't wholly independent.", "caveats": ["The learned potential treated Dy as Y. DFT has Dy with its 4f shell in the core, so the edges leave out any 4f levels.", "The learned potential treated Er as Y. DFT has Er with its 4f shell in the core, so the edges leave out any 4f levels.", "By our own rule, a cell is partly crystallised if its cations' strongest Bragg peak is over half a perfect crystal's. Glassy ones have 0.15 to 0.4 of it, and some lie between.", "The hybrid's gaps of these glasses can miss those of real films by about 2 eV either way. Silica's is 9.9 eV against a measured 8.9 (Afanas'ev and Stesmans, 2000), and MgO's barriers on GaN are 2.3 eV for holes and 0.1 for electrons, against a measured 1.2 and 2.8 (Supardan and colleagues, 2019)."], "quench_ps": 13.8, "partly_crystallised": false, "strongest_bragg_peak_of_the_cations": 0.289, "barriers_ev": {"electrons": 0.106, "holes": 2.339}, "r2scan_gap_at_one_k_point_ev": 1.715, "largest_force_left_ev_angstrom": 0.057, "structure_from_learned_potential": {"lattice_angstrom": [[9.228, 5.328, 0.0], [-9.228, 5.328, 0.0], [0.0, 0.0, 46.657]], "sites_fractional": [["Si", 0.9996, 0.5025, 0.5861], ["Si", 0.1664, 0.8318, 0.5875], ["Si", 0.0041, 0.9999, 0.5879], ["Si", 0.1641, 0.3326, 0.5861], ["Si", 0.3302, 0.664, 0.5883], ["Si", 0.3334, 0.1663, 0.5855], ["Si", 0.5008, 0.4963, 0.5869], ["Si", 0.6671, 0.8303, 0.5883], ["Si", 0.4981, 0.9984, 0.5897], ["Si", 0.6656, 0.3299, 0.5877], ["Si", 0.832, 0.6629, 0.59], ["Si", 0.8327, 0.1656, 0.5878], ["C", 0.1672, 0.667, 0.5734], ["C", 0.3334, 0.998, 0.5742], ["C", 0.1664, 0.167, 0.5732], ["C", 0.3334, 0.4989, 0.5741], ["C", 0.4997, 0.8323, 0.5755], ["C", 0.5009, 0.3315, 0.573], ["C", 0.6678, 0.6649, 0.5747], ["C", 0.8343, 0.9991, 0.5749], ["C", 0.665, 0.1627, 0.5747], ["C", 0.8312, 0.499, 0.5742], ["C", 0.9982, 0.8298, 0.5749], ["C", 0.9976, 0.3329, 0.5738], ["Si", 0.167, 0.6671, 0.5333], ["Si", 0.3336, 0.9993, 0.5335], ["Si", 0.1664, 0.1666, 0.533], ["Si", 0.3335, 0.5001, 0.5335], ["Si", 0.5, 0.8335, 0.5342], ["Si", 0.5004, 0.3332, 0.5331], ["Si", 0.6674, 0.6665, 0.5339], ["Si", 0.8333, 0.9997, 0.5339], ["Si", 0.666, 0.1655, 0.5339], ["Si", 0.8326, 0.5003, 0.5336], ["Si", 0.9991, 0.8321, 0.534], ["Si", 0.9992, 0.333, 0.5332], ["C", 0.1667, 0.5, 0.52], ["C", 0.3333, 0.8333, 0.52], ["C", 0.1667, 1.0, 0.52], ["C", 0.3333, 0.3333, 0.52], ["C", 0.5, 0.6667, 0.52], ["C", 0.5, 0.1667, 0.52], ["C", 0.6667, 0.5, 0.52], ["C", 0.8333, 0.8333, 0.52], ["C", 0.6667, 1.0, 0.52], ["C", 0.8333, 0.3333, 0.52], ["C", 0.0, 0.6667, 0.52], ["C", 0.0, 0.1667, 0.52], ["Si", 0.1667, 0.5, 0.4794], ["Si", 0.3333, 0.8333, 0.4794], ["Si", 0.1667, 1.0, 0.4794], ["Si", 0.3333, 0.3333, 0.4794], ["Si", 0.5, 0.6667, 0.4794], ["Si", 0.5, 0.1667, 0.4794], ["Si", 0.6667, 0.5, 0.4794], ["Si", 0.8333, 0.8333, 0.4794], ["Si", 0.6667, 1.0, 0.4794], ["Si", 0.8333, 0.3333, 0.4794], ["Si", 0.0, 0.6667, 0.4794], ["Si", 0.0, 0.1667, 0.4794], ["C", 0.1667, 0.6667, 0.4659], ["C", 0.3333, 0.0, 0.4659], ["C", 0.1667, 0.1667, 0.4659], ["C", 0.3333, 0.5, 0.4659], ["C", 0.5, 0.8333, 0.4659], ["C", 0.5, 0.3333, 0.4659], ["C", 0.6667, 0.6667, 0.4659], ["C", 0.8333, 0.0, 0.4659], ["C", 0.6667, 0.1667, 0.4659], ["C", 0.8333, 0.5, 0.4659], ["C", 0.0, 0.8333, 0.4659], ["C", 0.0, 0.3333, 0.4659], ["Si", 0.1667, 0.6667, 0.4254], ["Si", 0.3333, 0.0, 0.4254], ["Si", 0.1667, 0.1667, 0.4254], ["Si", 0.3333, 0.5, 0.4254], ["Si", 0.5, 0.8333, 0.4254], ["Si", 0.5, 0.3333, 0.4254], ["Si", 0.6667, 0.6667, 0.4254], ["Si", 0.8333, 0.0, 0.4254], ["Si", 0.6667, 0.1667, 0.4254], ["Si", 0.8333, 0.5, 0.4254], ["Si", 0.0, 0.8333, 0.4254], ["Si", 0.0, 0.3333, 0.4254], ["C", 1.0, 0.5, 0.4121], ["C", 0.1667, 0.8333, 0.4121], ["C", 0.0, 0.0, 0.4121], ["C", 0.1667, 0.3333, 0.4121], ["C", 0.3333, 0.6667, 0.4121], ["C", 0.3333, 0.1667, 0.4121], ["C", 0.5, 0.5, 0.4121], ["C", 0.6667, 0.8333, 0.4121], ["C", 0.5, 1.0, 0.4121], ["C", 0.6667, 0.3333, 0.4121], ["C", 0.8333, 0.6667, 0.4121], ["C", 0.8333, 0.1667, 0.4121], ["Si", 1.0, 0.5, 0.3715], ["Si", 0.1667, 0.8333, 0.3715], ["Si", 0.0, 0.0, 0.3715], ["Si", 0.1667, 0.3333, 0.3715], ["Si", 0.3333, 0.6667, 0.3715], ["Si", 0.3333, 0.1667, 0.3715], ["Si", 0.5, 0.5, 0.3715], ["Si", 0.6667, 0.8333, 0.3715], ["Si", 0.5, 1.0, 0.3715], ["Si", 0.6667, 0.3333, 0.3715], ["Si", 0.8333, 0.6667, 0.3715], ["Si", 0.8333, 0.1667, 0.3715], ["C", 0.1667, 0.6667, 0.358], ["C", 0.3333, 0.0, 0.358], ["C", 0.1667, 0.1667, 0.358], ["C", 0.3333, 0.5, 0.358], ["C", 0.5, 0.8333, 0.358], ["C", 0.5, 0.3333, 0.358], ["C", 0.6667, 0.6667, 0.358], ["C", 0.8333, 0.0, 0.358], ["C", 0.6667, 0.1667, 0.358], ["C", 0.8333, 0.5, 0.358], ["C", 0.0, 0.8333, 0.358], ["C", 0.0, 0.3333, 0.358], ["H", 0.1667, 0.6667, 0.335], ["H", 0.3333, 0.0, 0.335], ["H", 0.1667, 0.1667, 0.335], ["H", 0.3333, 0.5, 0.335], ["H", 0.5, 0.8333, 0.335], ["H", 0.5, 0.3333, 0.335], ["H", 0.6667, 0.6667, 0.335], ["H", 0.8333, 0.0, 0.335], ["H", 0.6667, 0.1667, 0.335], ["H", 0.8333, 0.5, 0.335], ["H", 0.0, 0.8333, 0.335], ["H", 0.0, 0.3333, 0.335], ["Si", 0.0023, 0.5011, 0.9978], ["Si", 0.1665, 0.8351, 0.9979], ["Si", 0.001, 0.0028, 0.9983], ["Si", 0.1769, 0.3403, 0.9994], ["Si", 0.3386, 0.6774, 0.997], ["Si", 0.3339, 0.1672, 0.0065], ["Si", 0.5046, 0.5091, 0.0014], ["Si", 0.6721, 0.8384, 0.9992], ["Si", 0.5094, 0.0077, 0.0004], ["Si", 0.6666, 0.3365, 0.999], ["Si", 0.8352, 0.6674, 0.998], ["Si", 0.8377, 0.1711, 0.9995], ["C", 0.1693, 0.6704, 0.012], ["C", 0.3356, 0.9999, 0.0134], ["C", 0.1673, 0.1693, 0.0141], ["C", 0.3371, 0.5091, 0.0131], ["C", 0.5037, 0.838, 0.0132], ["C", 0.5012, 0.3377, 0.0141], ["C", 0.6719, 0.6714, 0.0138], ["C", 0.8368, 0.0043, 0.0133], ["C", 0.6722, 0.1735, 0.0139], ["C", 0.8348, 0.5007, 0.0127], ["C", 0.0022, 0.8366, 0.0123], ["C", 0.0066, 0.3367, 0.0126], ["Si", 0.167, 0.6671, 0.0528], ["Si", 0.3331, 0.9988, 0.0543], ["Si", 0.1659, 0.1669, 0.0545], ["Si", 0.3335, 0.5025, 0.0536], ["Si", 0.5005, 0.8336, 0.0534], ["Si", 0.5007, 0.3344, 0.0547], ["Si", 0.6681, 0.6679, 0.0538], ["Si", 0.8337, 0.0004, 0.0535], ["Si", 0.6684, 0.1681, 0.0539], ["Si", 0.8339, 0.5001, 0.0531], ["Si", 0.9999, 0.8334, 0.053], ["Si", 0.0012, 0.3342, 0.0532], ["C", 0.1667, 0.5, 0.0673], ["C", 0.3333, 0.8333, 0.0673], ["C", 0.1667, 1.0, 0.0673], ["C", 0.3333, 0.3333, 0.0673], ["C", 0.5, 0.6667, 0.0673], ["C", 0.5, 0.1667, 0.0673], ["C", 0.6667, 0.5, 0.0673], ["C", 0.8333, 0.8333, 0.0673], ["C", 0.6667, 1.0, 0.0673], ["C", 0.8333, 0.3333, 0.0673], ["C", 0.0, 0.6667, 0.0673], ["C", 0.0, 0.1667, 0.0673], ["Si", 0.1667, 0.5, 0.1079], ["Si", 0.3333, 0.8333, 0.1079], ["Si", 0.1667, 1.0, 0.1079], ["Si", 0.3333, 0.3333, 0.1079], ["Si", 0.5, 0.6667, 0.1079], ["Si", 0.5, 0.1667, 0.1079], ["Si", 0.6667, 0.5, 0.1079], ["Si", 0.8333, 0.8333, 0.1079], ["Si", 0.6667, 1.0, 0.1079], ["Si", 0.8333, 0.3333, 0.1079], ["Si", 0.0, 0.6667, 0.1079], ["Si", 0.0, 0.1667, 0.1079], ["C", 0.1667, 0.6667, 0.1214], ["C", 0.3333, 0.0, 0.1214], ["C", 0.1667, 0.1667, 0.1214], ["C", 0.3333, 0.5, 0.1214], ["C", 0.5, 0.8333, 0.1214], ["C", 0.5, 0.3333, 0.1214], ["C", 0.6667, 0.6667, 0.1214], ["C", 0.8333, 0.0, 0.1214], ["C", 0.6667, 0.1667, 0.1214], ["C", 0.8333, 0.5, 0.1214], ["C", 0.0, 0.8333, 0.1214], ["C", 0.0, 0.3333, 0.1214], ["Si", 0.1667, 0.6667, 0.1619], ["Si", 0.3333, 0.0, 0.1619], ["Si", 0.1667, 0.1667, 0.1619], ["Si", 0.3333, 0.5, 0.1619], ["Si", 0.5, 0.8333, 0.1619], ["Si", 0.5, 0.3333, 0.1619], ["Si", 0.6667, 0.6667, 0.1619], ["Si", 0.8333, 0.0, 0.1619], ["Si", 0.6667, 0.1667, 0.1619], ["Si", 0.8333, 0.5, 0.1619], ["Si", 0.0, 0.8333, 0.1619], ["Si", 0.0, 0.3333, 0.1619], ["C", 1.0, 0.5, 0.1753], ["C", 0.1667, 0.8333, 0.1753], ["C", 0.0, 0.0, 0.1753], ["C", 0.1667, 0.3333, 0.1753], ["C", 0.3333, 0.6667, 0.1753], ["C", 0.3333, 0.1667, 0.1753], ["C", 0.5, 0.5, 0.1753], ["C", 0.6667, 0.8333, 0.1753], ["C", 0.5, 1.0, 0.1753], ["C", 0.6667, 0.3333, 0.1753], ["C", 0.8333, 0.6667, 0.1753], ["C", 0.8333, 0.1667, 0.1753], ["Si", 1.0, 0.5, 0.2159], ["Si", 0.1667, 0.8333, 0.2159], ["Si", 0.0, 0.0, 0.2159], ["Si", 0.1667, 0.3333, 0.2159], ["Si", 0.3333, 0.6667, 0.2159], ["Si", 0.3333, 0.1667, 0.2159], ["Si", 0.5, 0.5, 0.2159], ["Si", 0.6667, 0.8333, 0.2159], ["Si", 0.5, 1.0, 0.2159], ["Si", 0.6667, 0.3333, 0.2159], ["Si", 0.8333, 0.6667, 0.2159], ["Si", 0.8333, 0.1667, 0.2159], ["C", 0.1667, 0.6667, 0.2294], ["C", 0.3333, 0.0, 0.2294], ["C", 0.1667, 0.1667, 0.2294], ["C", 0.3333, 0.5, 0.2294], ["C", 0.5, 0.8333, 0.2294], ["C", 0.5, 0.3333, 0.2294], ["C", 0.6667, 0.6667, 0.2294], ["C", 0.8333, 0.0, 0.2294], ["C", 0.6667, 0.1667, 0.2294], ["C", 0.8333, 0.5, 0.2294], ["C", 0.0, 0.8333, 0.2294], ["C", 0.0, 0.3333, 0.2294], ["H", 0.1667, 0.6667, 0.2523], ["H", 0.3333, 0.0, 0.2523], ["H", 0.1667, 0.1667, 0.2523], ["H", 0.3333, 0.5, 0.2523], ["H", 0.5, 0.8333, 0.2523], ["H", 0.5, 0.3333, 0.2523], ["H", 0.6667, 0.6667, 0.2523], ["H", 0.8333, 0.0, 0.2523], ["H", 0.6667, 0.1667, 0.2523], ["H", 0.8333, 0.5, 0.2523], ["H", 0.0, 0.8333, 0.2523], ["H", 0.0, 0.3333, 0.2523], ["Dy", 0.1363, 0.3054, 0.7566], ["Er", 0.0171, 0.3718, 0.6513], ["O", 0.6382, 0.0573, 0.7913], ["O", 0.1677, 0.8325, 0.6229], ["O", 0.377, 0.8433, 0.759], ["Dy", 0.6539, 0.4706, 0.6559], ["O", 0.5711, 0.9709, 0.9107], ["O", 0.1744, 0.8388, 0.9628], ["O", 0.1894, 0.7981, 0.8992], ["Dy", 0.4818, 0.7316, 0.6551], ["O", 0.6332, 0.7467, 0.8964], ["O", 0.6894, 0.1456, 0.7236], ["O", 0.6477, 0.9478, 0.673], ["Er", 0.5204, 0.0758, 0.8314], ["Er", 0.4803, 0.5979, 0.719], ["O", 0.8304, 0.651, 0.6261], ["O", 0.0685, 0.9776, 0.7903], ["O", 0.8719, 0.1949, 0.9032], ["O", 0.3905, 0.1033, 0.7966], ["O", 0.3976, 0.7238, 0.6993], ["O", 0.1166, 0.2724, 0.8042], ["O", 0.5028, 0.4849, 0.6219], ["O", 0.6633, 0.3243, 0.6224], ["Dy", 0.538, 0.8017, 0.7914], ["O", 0.7516, 0.891, 0.8093], ["O", 0.8398, 0.1772, 0.9645], ["O", 0.0022, 0.4997, 0.9634], ["O", 0.0052, 0.5154, 0.621], ["Er", 0.5225, 0.0813, 0.756], ["Dy", 0.4327, 0.2572, 0.8805], ["Er", 0.7937, 0.6481, 0.7416], ["Dy", 0.5266, 0.6755, 0.9371], ["O", 0.5185, 0.0234, 0.9661], ["Dy", 0.3646, 0.9027, 0.9323], ["O", 0.3412, 0.3874, 0.7375], ["Er", 0.0918, 0.9793, 0.7131], ["O", 0.8802, 0.8834, 0.6918], ["O", 0.1555, 0.3339, 0.6217], ["Dy", 0.8823, 0.3655, 0.7141], ["O", 0.8161, 0.4128, 0.671], ["Dy", 0.2073, 0.1234, 0.8228], ["O", 0.0814, 0.7291, 0.8116], ["Dy", 0.4277, 0.2749, 0.7112], ["O", 0.922, 0.7851, 0.9059], ["O", 0.3606, 0.3423, 0.8431], ["Dy", 0.9444, 0.5192, 0.7846], ["O", 0.84, 0.6629, 0.9638], ["Dy", 0.1128, 0.9638, 0.8908], ["O", 0.9906, 0.1078, 0.7358], ["Dy", 0.7242, 0.6048, 0.8906], ["Er", 0.8929, 0.8068, 0.8179], ["O", 0.6711, 0.825, 0.6235], ["O", 0.4508, 0.5725, 0.8034], ["O", 0.306, 0.0342, 0.8565], ["O", 0.8033, 0.4462, 0.7468], ["Dy", 0.9869, 0.6503, 0.9337], ["Dy", 0.8529, 0.1274, 0.8103], ["Er", 0.0262, 0.1916, 0.9368], ["Dy", 0.8693, 0.355, 0.8653], ["O", 0.4913, 0.0023, 0.6257], ["O", 0.6311, 0.5078, 0.7098], ["Dy", 0.7675, 0.9873, 0.7166], ["Er", 0.0178, 0.6707, 0.6537], ["O", 0.0436, 0.7706, 0.741], ["O", 0.658, 0.7744, 0.7438], ["O", 0.3291, 0.1677, 0.6205], ["O", 0.1205, 0.5181, 0.8562], ["O", 0.5066, 0.2235, 0.6715], ["O", 0.4494, 0.144, 0.9193], ["Er", 0.3115, 0.3213, 0.6477], ["O", 0.6363, 0.3243, 0.9646], ["O", 0.8368, 0.1705, 0.6237], ["O", 0.7388, 0.1131, 0.8495], ["O", 0.5067, 0.4444, 0.9098], ["O", 0.5035, 0.5061, 0.9667], ["O", 0.8868, 0.3544, 0.8147], ["Er", 0.2023, 0.8935, 0.7768], ["O", 0.2041, 0.1782, 0.9113], ["Er", 0.6715, 0.1631, 0.657], ["O", 0.8313, 0.4648, 0.9012], ["Dy", 0.7295, 0.9703, 0.8846], ["O", 0.015, 0.9892, 0.8508], ["O", 0.6728, 0.8338, 0.9649], ["Dy", 0.6871, 0.194, 0.9339], ["O", 0.7333, 0.6281, 0.8455], ["O", 0.1674, 0.845, 0.6842], ["O", 0.2012, 0.3358, 0.9648], ["O", 0.6118, 0.3065, 0.85], ["Dy", 0.2095, 0.7518, 0.8523], ["Dy", 0.4007, 0.2925, 0.9453], ["O", 0.2315, 0.1532, 0.6818], ["Er", 0.854, 0.9836, 0.6517], ["O", 0.3215, 0.6585, 0.623], ["Dy", 0.5879, 0.4698, 0.8181], ["O", 0.0163, 0.0053, 0.6225], ["O", 0.0115, 0.0242, 0.9641], ["O", 0.4476, 0.511, 0.6739], ["O", 0.354, 0.6969, 0.9617], ["O", 0.0803, 0.4764, 0.7479], ["O", 0.0843, 0.5418, 0.6848], ["Dy", 0.2598, 0.4639, 0.8301], ["O", 0.9005, 0.1939, 0.6805], ["Er", 0.2081, 0.7068, 0.7177], ["Er", 0.3108, 0.0134, 0.6526], ["O", 0.4122, 0.8276, 0.83], ["O", 0.3241, 0.0752, 0.7359], ["O", 0.7781, 0.6043, 0.7882]]}, "structure_after_r2scan": {"lattice_angstrom": [[9.228, 5.328, 0.0], [-9.228, 5.328, 0.0], [0.0, 0.0, 46.657]], "sites_fractional": [["Si", 0.9987, 0.5023, 0.5862], ["Si", 0.1645, 0.8317, 0.5871], ["Si", 0.0023, 0.0001, 0.5881], ["Si", 0.162, 0.3333, 0.5866], ["Si", 0.33, 0.6651, 0.5883], ["Si", 0.3317, 0.1668, 0.5854], ["Si", 0.4985, 0.4959, 0.5872], ["Si", 0.6666, 0.831, 0.5881], ["Si", 0.4964, 0.9988, 0.5891], ["Si", 0.6639, 0.3294, 0.5874], ["Si", 0.8301, 0.6619, 0.5898], ["Si", 0.8311, 0.1658, 0.5877], ["C", 0.1663, 0.667, 0.5736], ["C", 0.3315, 0.9984, 0.5741], ["C", 0.1649, 0.1677, 0.5735], ["C", 0.3317, 0.4988, 0.5744], ["C", 0.499, 0.8328, 0.5753], ["C", 0.4996, 0.3318, 0.5731], ["C", 0.6659, 0.6643, 0.5749], ["C", 0.8333, 0.9995, 0.5748], ["C", 0.6639, 0.1629, 0.5745], ["C", 0.8303, 0.4985, 0.5742], ["C", 0.9964, 0.8299, 0.5749], ["C", 0.9964, 0.3331, 0.5739], ["Si", 0.1669, 0.667, 0.5333], ["Si", 0.3333, 0.9994, 0.5335], ["Si", 0.1661, 0.1669, 0.5332], ["Si", 0.3331, 0.4998, 0.5337], ["Si", 0.4999, 0.8335, 0.5341], ["Si", 0.5002, 0.3333, 0.5331], ["Si", 0.667, 0.6662, 0.5339], ["Si", 0.8332, 0.9999, 0.5339], ["Si", 0.6659, 0.1655, 0.5338], ["Si", 0.8325, 0.5001, 0.5337], ["Si", 0.9986, 0.8321, 0.534], ["Si", 0.9991, 0.3331, 0.5333], ["C", 0.1667, 0.5, 0.52], ["C", 0.3333, 0.8333, 0.52], ["C", 0.1667, 1.0, 0.52], ["C", 0.3333, 0.3333, 0.52], ["C", 0.5, 0.6667, 0.52], ["C", 0.5, 0.1667, 0.52], ["C", 0.6667, 0.5, 0.52], ["C", 0.8333, 0.8333, 0.52], ["C", 0.6667, 1.0, 0.52], ["C", 0.8333, 0.3333, 0.52], ["C", 0.0, 0.6667, 0.52], ["C", 0.0, 0.1667, 0.52], ["Si", 0.1667, 0.5, 0.4794], ["Si", 0.3333, 0.8333, 0.4794], ["Si", 0.1667, 1.0, 0.4794], ["Si", 0.3333, 0.3333, 0.4794], ["Si", 0.5, 0.6667, 0.4794], ["Si", 0.5, 0.1667, 0.4794], ["Si", 0.6667, 0.5, 0.4794], ["Si", 0.8333, 0.8333, 0.4794], ["Si", 0.6667, 1.0, 0.4794], ["Si", 0.8333, 0.3333, 0.4794], ["Si", 0.0, 0.6667, 0.4794], ["Si", 0.0, 0.1667, 0.4794], ["C", 0.1667, 0.6667, 0.4659], ["C", 0.3333, 0.0, 0.4659], ["C", 0.1667, 0.1667, 0.4659], ["C", 0.3333, 0.5, 0.4659], ["C", 0.5, 0.8333, 0.4659], ["C", 0.5, 0.3333, 0.4659], ["C", 0.6667, 0.6667, 0.4659], ["C", 0.8333, 0.0, 0.4659], ["C", 0.6667, 0.1667, 0.4659], ["C", 0.8333, 0.5, 0.4659], ["C", 0.0, 0.8333, 0.4659], ["C", 0.0, 0.3333, 0.4659], ["Si", 0.1667, 0.6667, 0.4254], ["Si", 0.3333, 0.0, 0.4254], ["Si", 0.1667, 0.1667, 0.4254], ["Si", 0.3333, 0.5, 0.4254], ["Si", 0.5, 0.8333, 0.4254], ["Si", 0.5, 0.3333, 0.4254], ["Si", 0.6667, 0.6667, 0.4254], ["Si", 0.8333, 0.0, 0.4254], ["Si", 0.6667, 0.1667, 0.4254], ["Si", 0.8333, 0.5, 0.4254], ["Si", 0.0, 0.8333, 0.4254], ["Si", 0.0, 0.3333, 0.4254], ["C", 1.0, 0.5, 0.4121], ["C", 0.1667, 0.8333, 0.4121], ["C", 0.0, 0.0, 0.4121], ["C", 0.1667, 0.3333, 0.4121], ["C", 0.3333, 0.6667, 0.4121], ["C", 0.3333, 0.1667, 0.4121], ["C", 0.5, 0.5, 0.4121], ["C", 0.6667, 0.8333, 0.4121], ["C", 0.5, 1.0, 0.4121], ["C", 0.6667, 0.3333, 0.4121], ["C", 0.8333, 0.6667, 0.4121], ["C", 0.8333, 0.1667, 0.4121], ["Si", 1.0, 0.5, 0.3715], ["Si", 0.1667, 0.8333, 0.3715], ["Si", 0.0, 0.0, 0.3715], ["Si", 0.1667, 0.3333, 0.3715], ["Si", 0.3333, 0.6667, 0.3715], ["Si", 0.3333, 0.1667, 0.3715], ["Si", 0.5, 0.5, 0.3715], ["Si", 0.6667, 0.8333, 0.3715], ["Si", 0.5, 1.0, 0.3715], ["Si", 0.6667, 0.3333, 0.3715], ["Si", 0.8333, 0.6667, 0.3715], ["Si", 0.8333, 0.1667, 0.3715], ["C", 0.1667, 0.6667, 0.358], ["C", 0.3333, 0.0, 0.358], ["C", 0.1667, 0.1667, 0.358], ["C", 0.3333, 0.5, 0.358], ["C", 0.5, 0.8333, 0.358], ["C", 0.5, 0.3333, 0.358], ["C", 0.6667, 0.6667, 0.358], ["C", 0.8333, 0.0, 0.358], ["C", 0.6667, 0.1667, 0.358], ["C", 0.8333, 0.5, 0.358], ["C", 0.0, 0.8333, 0.358], ["C", 0.0, 0.3333, 0.358], ["H", 0.1667, 0.6667, 0.335], ["H", 0.3333, 0.0, 0.335], ["H", 0.1667, 0.1667, 0.335], ["H", 0.3333, 0.5, 0.335], ["H", 0.5, 0.8333, 0.335], ["H", 0.5, 0.3333, 0.335], ["H", 0.6667, 0.6667, 0.335], ["H", 0.8333, 0.0, 0.335], ["H", 0.6667, 0.1667, 0.335], ["H", 0.8333, 0.5, 0.335], ["H", 0.0, 0.8333, 0.335], ["H", 0.0, 0.3333, 0.335], ["Si", 0.0003, 0.4974, 0.998], ["Si", 0.1628, 0.8305, 0.998], ["Si", 0.9988, 0.9986, 0.9986], ["Si", 0.175, 0.3374, 0.9991], ["Si", 0.3362, 0.6742, 0.9975], ["Si", 0.3322, 0.1644, 0.0096], ["Si", 0.5027, 0.5072, 0.0009], ["Si", 0.671, 0.8361, 0.9996], ["Si", 0.5078, 0.0041, 0.0004], ["Si", 0.665, 0.3325, 0.9987], ["Si", 0.8333, 0.6641, 0.9981], ["Si", 0.8369, 0.1679, 0.9995], ["C", 0.1672, 0.6673, 0.012], ["C", 0.3337, 0.9972, 0.0129], ["C", 0.1661, 0.1665, 0.0138], ["C", 0.3354, 0.506, 0.0128], ["C", 0.5023, 0.8354, 0.0132], ["C", 0.4995, 0.3353, 0.0135], ["C", 0.6701, 0.6685, 0.0135], ["C", 0.8358, 0.0018, 0.0134], ["C", 0.6709, 0.1704, 0.0135], ["C", 0.8327, 0.4975, 0.0125], ["C", 0.0001, 0.8334, 0.0123], ["C", 0.0053, 0.3338, 0.0124], ["Si", 0.1663, 0.6663, 0.0529], ["Si", 0.3327, 0.998, 0.0547], ["Si", 0.1652, 0.1664, 0.0548], ["Si", 0.3332, 0.5023, 0.0534], ["Si", 0.5006, 0.8333, 0.0535], ["Si", 0.5007, 0.3346, 0.055], ["Si", 0.6676, 0.6676, 0.0536], ["Si", 0.8333, 0.9997, 0.0535], ["Si", 0.6687, 0.1677, 0.0537], ["Si", 0.8335, 0.4992, 0.053], ["Si", 0.9991, 0.8324, 0.053], ["Si", 0.0011, 0.3339, 0.0532], ["C", 0.1667, 0.5, 0.0673], ["C", 0.3333, 0.8333, 0.0673], ["C", 0.1667, 1.0, 0.0673], ["C", 0.3333, 0.3333, 0.0673], ["C", 0.5, 0.6667, 0.0673], ["C", 0.5, 0.1667, 0.0673], ["C", 0.6667, 0.5, 0.0673], ["C", 0.8333, 0.8333, 0.0673], ["C", 0.6667, 1.0, 0.0673], ["C", 0.8333, 0.3333, 0.0673], ["C", 0.0, 0.6667, 0.0673], ["C", 0.0, 0.1667, 0.0673], ["Si", 0.1667, 0.5, 0.1079], ["Si", 0.3333, 0.8333, 0.1079], ["Si", 0.1667, 1.0, 0.1079], ["Si", 0.3333, 0.3333, 0.1079], ["Si", 0.5, 0.6667, 0.1079], ["Si", 0.5, 0.1667, 0.1079], ["Si", 0.6667, 0.5, 0.1079], ["Si", 0.8333, 0.8333, 0.1079], ["Si", 0.6667, 1.0, 0.1079], ["Si", 0.8333, 0.3333, 0.1079], ["Si", 0.0, 0.6667, 0.1079], ["Si", 0.0, 0.1667, 0.1079], ["C", 0.1667, 0.6667, 0.1214], ["C", 0.3333, 0.0, 0.1214], ["C", 0.1667, 0.1667, 0.1214], ["C", 0.3333, 0.5, 0.1214], ["C", 0.5, 0.8333, 0.1214], ["C", 0.5, 0.3333, 0.1214], ["C", 0.6667, 0.6667, 0.1214], ["C", 0.8333, 0.0, 0.1214], ["C", 0.6667, 0.1667, 0.1214], ["C", 0.8333, 0.5, 0.1214], ["C", 0.0, 0.8333, 0.1214], ["C", 0.0, 0.3333, 0.1214], ["Si", 0.1667, 0.6667, 0.1619], ["Si", 0.3333, 0.0, 0.1619], ["Si", 0.1667, 0.1667, 0.1619], ["Si", 0.3333, 0.5, 0.1619], ["Si", 0.5, 0.8333, 0.1619], ["Si", 0.5, 0.3333, 0.1619], ["Si", 0.6667, 0.6667, 0.1619], ["Si", 0.8333, 0.0, 0.1619], ["Si", 0.6667, 0.1667, 0.1619], ["Si", 0.8333, 0.5, 0.1619], ["Si", 0.0, 0.8333, 0.1619], ["Si", 0.0, 0.3333, 0.1619], ["C", 1.0, 0.5, 0.1753], ["C", 0.1667, 0.8333, 0.1753], ["C", 0.0, 0.0, 0.1753], ["C", 0.1667, 0.3333, 0.1753], ["C", 0.3333, 0.6667, 0.1753], ["C", 0.3333, 0.1667, 0.1753], ["C", 0.5, 0.5, 0.1753], ["C", 0.6667, 0.8333, 0.1753], ["C", 0.5, 1.0, 0.1753], ["C", 0.6667, 0.3333, 0.1753], ["C", 0.8333, 0.6667, 0.1753], ["C", 0.8333, 0.1667, 0.1753], ["Si", 1.0, 0.5, 0.2159], ["Si", 0.1667, 0.8333, 0.2159], ["Si", 0.0, 0.0, 0.2159], ["Si", 0.1667, 0.3333, 0.2159], ["Si", 0.3333, 0.6667, 0.2159], ["Si", 0.3333, 0.1667, 0.2159], ["Si", 0.5, 0.5, 0.2159], ["Si", 0.6667, 0.8333, 0.2159], ["Si", 0.5, 1.0, 0.2159], ["Si", 0.6667, 0.3333, 0.2159], ["Si", 0.8333, 0.6667, 0.2159], ["Si", 0.8333, 0.1667, 0.2159], ["C", 0.1667, 0.6667, 0.2294], ["C", 0.3333, 0.0, 0.2294], ["C", 0.1667, 0.1667, 0.2294], ["C", 0.3333, 0.5, 0.2294], ["C", 0.5, 0.8333, 0.2294], ["C", 0.5, 0.3333, 0.2294], ["C", 0.6667, 0.6667, 0.2294], ["C", 0.8333, 0.0, 0.2294], ["C", 0.6667, 0.1667, 0.2294], ["C", 0.8333, 0.5, 0.2294], ["C", 0.0, 0.8333, 0.2294], ["C", 0.0, 0.3333, 0.2294], ["H", 0.1667, 0.6667, 0.2523], ["H", 0.3333, 0.0, 0.2523], ["H", 0.1667, 0.1667, 0.2523], ["H", 0.3333, 0.5, 0.2523], ["H", 0.5, 0.8333, 0.2523], ["H", 0.5, 0.3333, 0.2523], ["H", 0.6667, 0.6667, 0.2523], ["H", 0.8333, 0.0, 0.2523], ["H", 0.6667, 0.1667, 0.2523], ["H", 0.8333, 0.5, 0.2523], ["H", 0.0, 0.8333, 0.2523], ["H", 0.0, 0.3333, 0.2523], ["Dy", 0.1211, 0.2719, 0.757], ["Er", 0.0059, 0.3678, 0.652], ["O", 0.6159, 0.0304, 0.7915], ["O", 0.1646, 0.8319, 0.6226], ["O", 0.3565, 0.8203, 0.7571], ["Dy", 0.6492, 0.46, 0.6556], ["O", 0.5647, 0.9486, 0.9127], ["O", 0.1678, 0.8312, 0.9627], ["O", 0.1784, 0.7811, 0.8989], ["Dy", 0.485, 0.7196, 0.6543], ["O", 0.621, 0.7275, 0.8959], ["O", 0.683, 0.1265, 0.7268], ["O", 0.642, 0.9432, 0.6722], ["Er", 0.5014, 0.0509, 0.8305], ["Er", 0.4678, 0.5805, 0.7183], ["O", 0.8279, 0.6465, 0.6261], ["O", 0.0507, 0.9529, 0.7896], ["O", 0.8644, 0.1784, 0.9028], ["O", 0.3691, 0.0697, 0.7957], ["O", 0.3932, 0.7121, 0.698], ["O", 0.0992, 0.2451, 0.805], ["O", 0.4969, 0.4834, 0.6224], ["O", 0.6593, 0.3204, 0.6221], ["Dy", 0.5211, 0.7777, 0.7915], ["O", 0.7351, 0.8672, 0.8092], ["O", 0.8398, 0.1714, 0.9643], ["O", 0.9992, 0.4925, 0.9635], ["O", 0.0042, 0.5141, 0.6213], ["Er", 0.5006, 0.0517, 0.7558], ["Dy", 0.4193, 0.2333, 0.88], ["Er", 0.7824, 0.6331, 0.7418], ["Dy", 0.5252, 0.6789, 0.9381], ["O", 0.5127, 0.0167, 0.966], ["Dy", 0.3557, 0.8905, 0.9328], ["O", 0.3249, 0.3718, 0.7359], ["Er", 0.081, 0.9659, 0.7106], ["O", 0.8744, 0.8748, 0.6887], ["O", 0.1504, 0.3354, 0.6226], ["Dy", 0.8706, 0.3467, 0.7151], ["O", 0.8088, 0.3952, 0.6706], ["Dy", 0.1923, 0.0964, 0.8224], ["O", 0.0678, 0.7074, 0.8099], ["Dy", 0.4179, 0.261, 0.7106], ["O", 0.91, 0.7689, 0.9058], ["O", 0.3438, 0.3173, 0.843], ["Dy", 0.927, 0.4929, 0.7847], ["O", 0.8359, 0.6565, 0.9637], ["Dy", 0.102, 0.9447, 0.8908], ["O", 0.9804, 0.079, 0.7343], ["Dy", 0.7135, 0.587, 0.8907], ["Er", 0.8767, 0.7849, 0.8172], ["O", 0.6729, 0.8285, 0.6232], ["O", 0.4353, 0.5486, 0.8037], ["O", 0.2936, 0.0099, 0.8558], ["O", 0.7923, 0.4371, 0.746], ["Dy", 0.9795, 0.6386, 0.9341], ["Dy", 0.8311, 0.1052, 0.8101], ["Er", 0.0232, 0.1809, 0.9372], ["Dy", 0.8565, 0.3324, 0.8659], ["O", 0.4885, 0.0049, 0.625], ["O", 0.6206, 0.497, 0.7104], ["Dy", 0.7555, 0.9683, 0.7155], ["Er", 0.0155, 0.6706, 0.6518], ["O", 0.0322, 0.7596, 0.7381], ["O", 0.6454, 0.7554, 0.7429], ["O", 0.3275, 0.169, 0.6205], ["O", 0.1026, 0.4961, 0.8553], ["O", 0.5027, 0.2134, 0.6711], ["O", 0.442, 0.1283, 0.9194], ["Er", 0.3028, 0.3152, 0.6473], ["O", 0.6296, 0.3153, 0.9643], ["O", 0.8336, 0.1706, 0.6237], ["O", 0.7183, 0.0869, 0.8495], ["O", 0.4961, 0.4217, 0.9086], ["O", 0.5012, 0.5032, 0.9659], ["O", 0.8608, 0.3279, 0.8151], ["Er", 0.1804, 0.8686, 0.775], ["O", 0.1936, 0.1613, 0.9109], ["Er", 0.6655, 0.1563, 0.6554], ["O", 0.8196, 0.446, 0.9011], ["Dy", 0.7203, 0.953, 0.8852], ["O", 0.0039, 0.9579, 0.85], ["O", 0.6738, 0.8344, 0.9651], ["Dy", 0.6805, 0.1795, 0.9347], ["O", 0.7248, 0.6067, 0.8453], ["O", 0.1684, 0.8428, 0.6822], ["O", 0.1971, 0.3262, 0.9643], ["O", 0.5917, 0.2795, 0.8485], ["Dy", 0.1928, 0.7307, 0.8515], ["Dy", 0.4015, 0.2884, 0.9446], ["O", 0.2267, 0.1438, 0.6807], ["Er", 0.851, 0.9865, 0.6511], ["O", 0.3246, 0.6623, 0.6231], ["Dy", 0.5747, 0.4497, 0.8183], ["O", 0.0134, 0.0069, 0.6227], ["O", 0.0103, 0.0187, 0.9643], ["O", 0.4392, 0.4956, 0.6744], ["O", 0.3505, 0.6934, 0.9619], ["O", 0.0422, 0.4209, 0.7512], ["O", 0.0755, 0.5388, 0.6851], ["Dy", 0.2429, 0.4376, 0.83], ["O", 0.8957, 0.1852, 0.6805], ["Er", 0.2099, 0.7147, 0.7135], ["Er", 0.3097, 0.0129, 0.651], ["O", 0.3949, 0.8046, 0.8294], ["O", 0.3127, 0.0575, 0.7348], ["O", 0.7626, 0.5858, 0.7879]]}, "definitions": "The barrier for holes is the channel's valence edge less the insulator's, and that for electrons is the insulator's conduction edge less the channel's. By our own rule, the glass's valence edge passes over one filled level for every 20 anions, which in oxides usually puts it 0.2 to 0.7 eV under the highest, and with nitrogen can put it further. Its conduction edge passes over up to as many empty levels that are spread over fewer than ten atoms.", "run_times": ["r²SCAN and HSE06 on the channel's crystal in our DFT code (8 atoms): 8 s on 16 vCPUs (Intel Xeon).", "melt, quench and vibrations of the glass with PET-MAD, 6 runs (100 atoms): 911 to 1,577 s each on 4 vCPUs (AMD EPYC, Intel Xeon).", "r²SCAN relaxation of the glass in our DFT code, 6 runs (100 atoms): 130 to 824 s each on 16 vCPUs (Intel Xeon).", "levels of the glass in our DFT code, once with HSE06 and twice with dielectric-dependent PBE0, 6 runs (100 atoms): 426 to 538 s each on 16 vCPUs (Intel Xeon).", "melt and quench of the insulator on the channel with PET-MAD, 10 runs (275 atoms): 798 to 2,029 s each on 16 vCPUs (AMD EPYC, Intel Xeon).", "r²SCAN relaxation of the stack in our DFT code, 10 runs (371 atoms): 338 to 924 s each on 16 vCPUs (Intel Xeon)."]}